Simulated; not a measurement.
{"formula": "Tl6MgI2Br6", "space_group": "Fm-3m", "property": "spin–orbit splittings at the band edges", "method": {"name": "r²SCAN with spin–orbit coupling", "program": "dft", "known_error": "In our tests on 11 semiconductors with no atom heavier than tellurium, r²SCAN's split-off energies were typically 5% under the measured ones (in Carrier and Wei, arXiv:cond-mat/0403409), while its gaps are usually too narrow, and its spin splittings have had only one test against measurement (Sakano et al., arXiv:1205.3005)."}, "notes": ["The bands, and so the gap, were made self-consistent with spin–orbit coupling, with no atom moved.", "The crystal has an inversion, which with time reversal keeps every level twofold, so no band's spins are split.", "The remaining notes are on the crystal's structure and ground state.", "Without spin–orbit coupling, the gap in r²SCAN+rVV10 of a halide of Tl or Pb is typically about 10% too narrow.", "With spin–orbit coupling a gap in r²SCAN+rVV10 is usually too narrow, so it needn't be nearer the real one than the gap without."], "values": {"r²SCAN_gap_without_the_coupling_eV": 2.81, "r²SCAN_gap_with_the_coupling_eV": 2.23, "valence_top_at": "Γ", "conduction_bottom_at": "Γ", "valence_split_off_energy_eV": 0.41, "valence_spin_splitting_meV": 0, "valence_spin_splitting_coefficient_α_eV_Å": 0, "conduction_spin_splitting_meV": 0, "conduction_spin_splitting_coefficient_α_eV_Å": 0}, "structure": {"cell": {"a": 13.315}, "sites": [["Tl", "24d", 0, 0.25, 0.25], ["Mg", "4a", 0, 0, 0], ["I", "8c", 0.25, 0.25, 0.25], ["Br", "24e", 0.2056, 0, 0]], "relaxed_in": "r²SCAN+rVV10", "starting_structure": "a calculated one, made by putting other elements into a structure from the Materials Project or the Crystallography Open Database and relaxing it with the learned potential PET-OMat"}, "ground_state": {"method": "r²SCAN+rVV10", "program": "dft", "energy_above_hull_meV_per_atom": 78, "magnetic_order": "none"}, "notes_on_the_results": {"notes": ["Without the coupling, the valence edge at Γ is a threefold level. With it, the edge there is fourfold, counting spins, and a twofold level lies 413 meV lower, which is the split-off energy.", "Without the coupling, the conduction edge at Γ is a threefold level. With it, the second pair of levels there lies under 1 meV higher than the first, and the third 237 meV higher. The closest fit to one threefold level has a split-off energy of 237 meV, with the reverse of the coupling's sign in p orbitals. That doesn't count as a value, since without the coupling another level lies only 107 meV beyond it, and may be among those pairs."]}, "run_times": {"this_property": ["r²SCAN single point, 2 runs (15 atoms): 11 s (16 k-points) and 14 s (4×4×4 k-mesh) on 4 vCPUs (Intel Xeon).", "r²SCAN single point with band energies, 2 runs (15 atoms, 16 k-points): 10 s (bands at 2 k-points) and 23 s (bands at 22 k-points) on 4 vCPUs (Intel Xeon).", "r²SCAN+SOC single point with band energies (15 atoms, 16 k-points, with a search for the band edges over many further k-points): 15 s on 16 vCPUs (Intel Xeon).", "Together these used 7.9 vCPU-minutes."]}}